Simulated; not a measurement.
{"formula": "Rb2CdSiTe4", "space_group": "I-42m", "property": "effective masses", "method": {"name": "r²SCAN+rVV10 without spin–orbit coupling or phonons, as the bare bands' conductivity masses, averaged over each edge's carriers at 300 K", "program": "The DFT code and BoltzTraP2 26.3.1", "known_error": "In our tests against HSE06 with spin–orbit coupling, r²SCAN's mean masses were 8% off for the electrons of 12 semiconductors and 13% off for the holes of nine, which were mostly too light."}, "notes": ["A carrier's mass is the harmonic mean over directions.", "The distance to the next band is the least at one k-point, among the states within 0.1 eV of the edge.", "Spin–orbit coupling on its heavy atoms can change the masses markedly.", "Spin–orbit coupling splits a degenerate valence top, and can make the holes' density-of-states mass lighter.", "Coordinates of k are in the reciprocal axes of the conventional cell.", "The remaining notes are on the crystal's structure and ground state.", "The gap in r²SCAN+rVV10 is typically 20 to 30% too narrow, by our tests.", "With spin–orbit coupling a gap in r²SCAN+rVV10 is usually too narrow, so it needn't be nearer the real one than the gap without."], "values": {"electron_mass_mₑ": 0.38, "electron_masses_by_direction_mₑ": {"in the ab plane": 0.38, "along c": 0.39}, "electron_density_of_states_mass_mₑ": 0.38, "effective_density_of_conduction_states_at_300_K_per_cm3": 5.8e+18, "conduction_bottom_at": "zone-boundary point k = (1, 0, 0)", "distance_to_the_next_conduction_band_eV": 2.07, "hole_mass_mₑ": 0.92, "hole_masses_by_direction_mₑ": {"in the ab plane": 0.88, "along c": 1.0}, "hole_density_of_states_mass_mₑ": 2.6, "effective_density_of_valence_states_at_300_K_per_cm3": 1.1e+20, "valence_top_at": "Γ", "distance_to_the_next_valence_band_eV": 0.0}, "structure": {"cell": {"a": 8.746, "c": 7.229}, "sites": [["Rb", "4c", 0, 0.5, 0], ["Cd", "2a", 0, 0, 0], ["Si", "2b", 0, 0, 0.5], ["Te", "8i", 0.162, 0.162, 0.2824]], "relaxed_in": "r²SCAN+rVV10", "starting_structure": "a calculated one, made by putting other elements into a structure from the Materials Project or the Crystallography Open Database and relaxing it with the learned potential PET-OMat"}, "ground_state": {"method": "r²SCAN+rVV10", "program": "dft", "energy_above_hull_meV_per_atom": 0, "magnetic_order": "none"}, "notes_on_the_results": {"notes": ["Two bands meet at the valence top, to within 5 meV."]}, "run_times": {"this_property": ["r²SCAN+rVV10 single point with band energies, 2 runs (8 atoms, 32 k-points): 8 s (bands at 1 k-point) and 14 s (bands at 27 k-points) on 4 vCPUs (Intel Xeon).", "r²SCAN+rVV10 single point with band energies, 5 runs (8 atoms, 32 k-points): from 11 s (bands at 201 k-points) to 21 s (bands at 248 k-points) on 16 vCPUs (AMD EPYC), summing to 90 s.", "BoltzTraP2, band interpolation and Boltzmann transport (8 atoms, 4 bands, 591 irreducible k-points): 14 s on 4 vCPUs (AMD EPYC).", "Together these used 26 vCPU-minutes."]}}